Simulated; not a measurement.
{"formula": "Y2NbPt4Ge3", "space_group": "P-4m2", "property": "optical response and colour of a metal", "method": {"name": "r²SCAN", "program": "dft", "known_error": "In our tests on 21 metals, its reflectance near 633 nm missed the measured one by 4 percentage points in the median, but by 19 to 28 in copper, TiN and AuAl₂, and in an earlier test by 38 in VN."}, "notes": ["The spectrum is that of independent particles, without local fields or spin–orbit coupling. The free electrons' damping isn't calculated, but taken as 0.1 eV. The transitions between bands are smeared by 0.1 eV, and their lifetimes, which would smooth peaks and dips, are left out.", "A reflectance is a flat surface's at normal incidence, and the colour is that of its mirror reflection in daylight. They and ε are means over polarisations. The film is free-standing and has that mean ε, and the sunlight is AM1.5G. The sphere is far smaller than the wavelength, and a value for a range is a mean over photon energy. The dip is the lowest clear local minimum from 390 to 750 nm, and its place is only rough.", "The lowest plasmon is taken as the first energy at which ε₁ rises through zero with an ε₂ under 2, or under 5 if that zero is sharp. The strongest peak of energy loss can lie far higher. Over 8 eV ε₁ often grazes zero, so the plasmon can be many eV wide, and another zero could have counted. Its energy hasn't been tested against measurement."], "values": {"unscreened_plasma_energy_of_free_electrons_eV": 2.31, "least_unscreened_plasma_energy_over_polarisations_eV": 1.91, "polarisation_of_plasmon_and_onset": "across c", "lowest_plasmon_eV": 15.74, "interband_onset_eV": null, "reflectance_percent": {"450 nm": 49, "550 nm": 47, "633 nm": 43, "650 nm": 43}, "permittivity_at_633_nm": {"ε1": 8.2, "ε2": 15}, "dip_in_reflectance": {"wavelength_nm": 700, "reflectance_percent": 43}, "interband_ε2": {"0.5 eV": 48, "0.75 eV": 25, "1 eV": 18, "1.25 eV": 23, "1.5 eV": 18, "2 eV": 15, "3 eV": 13, "5 eV": 10}, "colour_CIELAB": {"L*": 74, "a*": -2, "b*": -3, "C*": 3}, "sunlight_absorbed_by_an_opaque_piece_percent": 52, "daylight_through_a_10_nm_film_percent": 26, "width_of_hyperbolic_range_eV": 0.0, "absorption_of_a_small_sphere_in_water_um2_per_um3": {"400 to 700 nm": 12, "700 to 1350 nm": 5.8}, "mean_interband_ε2_from_800_to_2500_nm": 24}, "structure": {"cell": {"a": 4.154, "c": 10.839}, "sites": [["Y", "2g", 0, 0.5, 0.2673], ["Nb", "1a", 0, 0, 0], ["Pt", "1c", 0.5, 0.5, 0.5], ["Pt", "1d", 0, 0, 0.5], ["Pt", "2g", 0, 0.5, 0.8595], ["Ge", "1b", 0.5, 0.5, 0], ["Ge", "2g", 0, 0.5, 0.6373]], "relaxed_in": "r²SCAN", "starting_structure": "a calculated one from the Alexandria database"}, "ground_state": {"method": "r²SCAN", "program": "dft", "energy_above_hull_meV_per_atom": 64, "magnetic_order": "none"}, "notes_on_the_results": {"notes": ["The free electrons' plasma energy is 2.31 eV (2.5 across c and 1.9 along c). The plasmon is given for light polarised across c, where the crystal conducts best. That polarisation's ε₁ first rises through zero at 0.87 eV, but with an ε₂ of 14 that is too damped to count as a plasmon. The lowest zero that is sharp, or has little loss, is the plasmon at 15.74 eV.", "For light polarised across c, the ε₂ of the transitions between bands is already over 1 at 0.3 eV, the lowest energy that is looked at, so no onset is given. A clear window, in which it stays under 1 just above the plasmon, is looked for only where the plasmon lies under 5 eV.", "At 633 nm, by axis, ε is 9.8 + 11i across c and 4.8 + 24i along c. Depending on the polarisation, it reflects 38% across c and 54% along c, a contrast of 16 points.", "The absorption of a small sphere of it in water has no strong, clear peak between 0.5 and 5 eV, but rises to 44 μm² per μm³ by 5 eV. The sphere's plasmon needs ε₁ near −3.5 and a small ε₂.", "From 5.18 eV to 6.45 eV, ε₁ is negative for one polarisation and positive for another, and that is the widest of several such stretches. But to count as hyperbolic it has to be larger in size than ε₂ in both, and no such range is 0.05 eV wide. Within that stretch it comes nearest at 5.96 eV, where ε is 0.91 + 8.4i across c and −1.4 + 8.4i along c."]}, "run_times": {"this_property": ["r²SCAN single point with independent-particle optics (10 atoms, 324 k-points, 162-point k-mesh for the optics, 166 bands, k·p interpolation between the k-points): 3.0 min on 4 vCPUs (Intel Xeon)."]}}